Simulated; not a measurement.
{"formula": "SbSCl9", "space_group": "R-3m", "property": "band gap", "method": {"name": "HSE06, without phonons or spin–orbit coupling, but for the values that name the coupling", "program": "dft", "known_error": ""}, "notes": ["The change that spin–orbit coupling makes to the gap is from HSE06 made self-consistent with it.", "Coordinates of k are in the reciprocal axes of the conventional cell."], "values": {"band_gap_eV": 3.04, "gap_type": "direct", "valence_top_at": "Γ", "conduction_bottom_at": "Γ", "least_direct_gap_eV": 3.04, "band_gap_with_spin_orbit_eV": 3.04, "least_direct_gap_with_spin_orbit_eV": 3.04}, "structure": {"cell": {"a": 10.504, "c": 18.16}, "sites": [["Sb", "3a", 0, 0, 0], ["Sb", "3b", 0, 0, 0.5], ["S", "6c", 0, 0, 0.2075], ["Cl", "18h", 0.0994, 0.9006, 0.746], ["Cl", "18h", 0.108, 0.892, 0.0754], ["Cl", "18h", 0.1074, 0.8926, 0.4242]], "relaxed_in": "r²SCAN+rVV10", "starting_structure": "a calculated one from the Materials Project"}, "ground_state": {"method": "r²SCAN+rVV10", "program": "dft", "energy_above_hull_meV_per_atom": 0, "band_gap_eV": 2.1, "band_gap_with_spin_orbit_eV": 2.1, "magnetic_order": "none"}, "notes_on_the_results": {"notes": ["The conduction bands are as low at the zone-boundary point k = (0, 0, 1.5), to within 0.01 eV."]}, "run_times": {"this_property": ["HSE06 single point with band energies, 2 runs (22 atoms): 18 s (9 k-points, bands at 1 k-point) and 47 s (3×3×3 k-mesh, bands at 5 k-points) on 16 vCPUs (AMD EPYC).", "HSE06+SOC single point with band energies (22 atoms, 9 k-points, bands at 1 k-point): 59 s on 32 vCPUs (AMD EPYC).", "Together these used 49 vCPU-minutes."]}}